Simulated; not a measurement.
{"formula": "CoAs3", "space_group": "Im-3", "property": "relaxed structure and ground state", "method": {"name": "vdW-DF3-opt2", "program": "VASP 6.6.1", "in_general": "The crystal is relaxed with density functional theory in VASP, a plane-wave PAW code, using vdW-DF3-opt2, a nonlocal van der Waals functional, with spin. DFT starts from a learned potential's guess (PET-MAD or PET-OMat) where that lies near the starting structure, and from the starting structure too where the guess goes far. A few collinear magnetic orders are tried wherever a moment survives, and the relaxation keeps the starting symmetry unless such an order lowers it. All this is at 0 K, for perfectly ordered crystals, without zero-point energy, spin–orbit coupling or a Hubbard U. VASP gives the energies, forces and stresses, and our own optimiser moves the atoms and the cell, with the stress corrected for the finite cutoff."}, "structure": {"cell": {"a": 8.224}, "sites": [["Co", "8c", 0.25, 0.25, 0.25], ["As", "24g", 0, 0.1517, 0.3408]], "relaxed_in": "vdW-DF3-opt2", "starting_structure": "a measured one from the Crystallography Open Database", "before_relaxation": {"space_group": "Im-3", "cell": {"a": 8.195}, "sites": [["Co", "8c", 0.25, 0.25, 0.25], ["As", "24g", 0, 0.1503, 0.3431]]}}, "values": {"volume_Å3_per_atom": 17.38, "density_g_per_cm3": 6.78, "formation_energy_eV_per_atom": -0.305, "band_gap_eV": 0.0, "magnetic_order": "none"}, "measured": ["Measured at an unlisted temperature: a = 8.195 Å (Mandel and Donohue, Acta Crystallographica B 27, 2288, 1971; COD 2106188). The relaxed volume is 1.1% larger. In the measured cell, the relaxed fractional coordinates put every atom within 0.03 Å of its measured place."], "notes_on_the_results": {"notes": ["Relaxed CoAs₃: space group Im-3, 16 atoms in the primitive cell, 17.38 Å³ per atom, 6.78 g/cm³", "Neighbours: Co has 6 As at 2.33 Å [CoAs₆ octahedron, angles 85 to 95°]. As has 2 Co at 2.33 Å and 2 As at 2.49 and 2.62 Å.", "Formation energy: −0.305 eV per atom, from ferromagnetic hcp Co (space group P6_3/mmc) and grey As (space group R-3m).", "Magnetism: no moments. No lower state came from starting with parallel spins.", "Band gap (vdW-DF3-opt2): none, or under 0.05 eV, as the valence and conduction bands touch or nearly do. The density of states at the Fermi level, averaged over about 0.1 eV, is under 0.02 per eV per atom."]}, "run_times": {"this_calculation": ["VASP, vdW-DF3-opt2 single point, 5 runs (16 atoms): from 44 s (5×5×5 k-mesh, light settings) to 2.1 min (5×5×5 k-mesh, spin-polarised, light settings) on 32 vCPUs, summing to 7.5 min.", "The learned potential PET-OMat, finite-difference Hessian to precondition DFT's relaxation (16 atoms): 10 s on 4 vCPUs (AMD EPYC).", "VASP, vdW-DF3-opt2 relaxation (16 atoms, 5×5×5 k-mesh, 3 steps): 3.5 min on 32 vCPUs (AMD EPYC).", "VASP, vdW-DF3-opt2 single point with band energies (16 atoms, 6×6×6 k-mesh, bands at 122 k-points): 9.4 min on 32 vCPUs (AMD EPYC).", "Together these used 11 vCPU-hours."]}}